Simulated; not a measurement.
{"material": "amorphous Ni₆₆W₃₄", "family": "amorphous metals", "design": {"base": "Ni", "second": "W", "second_percent": 34, "third": null, "third_percent": 0, "fourth": null, "fourth_percent": 0}, "nominal_atomic_percent": {"Ni": 66.0, "W": 34.0}, "method": "One cell of this glass, which learned potentials quenched from the melt and DFT then relaxed. One cell's values scatter about the glass's. So fast a quench leaves more disorder than a real glass has, and the composition may really crystallise or unmix. VASP then calculated the cells in r²SCAN at one k-point, without spin. A cell counts as relaxed if no force is over 0.15 eV/Å. For the moduli, our DFT code relaxed the atoms of this cell further, to a tolerance of 0.01 eV/Å, in r²SCAN at one k-point, at VASP's volume and with spin treated as in VASP. No atom moved by more than 0.06 Å. Our DFT code then relaxed the atoms again under each of six strains, at ±1%. A cell gives no moduli if an atom then moves by over 0.15 Å. One k-point is coarse for a metal, so a finer mesh could move the moduli either way. The moduli are Voigt's averages, an upper bound. Neighbours are counted within the mean of their solid-angle shells, and their means are over the atoms. The mean bond length averages each kind of bond's median. The formation energy is from the elements' crystals and molecules, whose runs had their own cutoff and k-meshes, with no correction.", "check_against_measurements": {"summary": "Against measurements on amorphous metals, this method's mean error, and its root-mean-square error in a change, were: density 3% high and 9% (31 cases); Young's modulus 9% low and 17% (58 cases, and 2 with no value). Over amorphous materials of all sorts, they were 1% high and 2% for 50 bond lengths, and 1% high and 13% for 53 coordination numbers. No formation energy or thermal conductivity was compared. Magnetisations were compared almost only for alloys rich in Fe, Co and Ni. The spins start parallel, so a dilute alloy can keep a moment here and really be no ferromagnet, as Co₄₅Y₅₅ did, with 0.12 T. Moduli for which DFT relaxed the atoms under strain, as here, weren't compared with measurements. In those that were, a learned potential proposed how the atoms shift, which relaxes them less fully, and so gives stiffer values. So this record's method is probably further below measured moduli, on average, than that comparison shows.", "properties": {"density": {"bar": "missed, with an error in a change of 9%, against a bar of 5.5% and 80% for predicting no change", "least_change_taken_as_resolved": "10%"}, "Young's modulus": {"bar": "unchecked", "least_change_taken_as_resolved": "22%"}}}, "atoms_in_the_cell": {"Ni": 66, "W": 34}, "density_g_per_cm3": 13.618, "youngs_modulus_gpa": 180.898, "mean_coordination": 12.32, "mean_bond_length_angstrom": 2.587, "formation_energy_ev_per_atom": 0.135, "bulk_modulus_gpa": 257.837, "shear_modulus_gpa": 65.397, "failures": [], "structure_from_the_learned_potential": {"cubic_cell_side_angstrom": 10.721, "positions_angstrom": {"Ni": [[9.038, 5.465, 3.668], [9.0, 3.03, 4.119], [2.131, 8.992, 7.854], [1.407, 8.405, 3.226], [0.413, 10.16, 8.867], [7.438, 0.34, 9.29], [0.837, 5.524, 9.834], [5.9, 10.487, 5.831], [4.767, 6.052, 4.675], [9.827, 0.733, 10.208], [4.378, 4.238, 1.676], [8.008, 5.943, 1.535], [4.405, 8.944, 6.843], [6.43, 9.331, 7.999], [2.858, 9.866, 2.026], [3.471, 6.908, 6.773], [8.255, 0.921, 5.167], [6.512, 2.626, 9.475], [6.124, 7.933, 5.695], [8.797, 2.411, 8.863], [2.175, 10.525, 4.347], [0.419, 7.91, 9.273], [5.652, 4.988, 9.459], [7.603, 7.151, 7.353], [10.329, 4.166, 8.299], [4.841, 1.889, 5.909], [0.829, 0.372, 2.654], [10.317, 5.246, 1.363], [1.803, 3.311, 9.414], [8.428, 9.962, 0.517], [9.385, 2.844, 6.481], [3.911, 8.125, 0.34], [5.34, 2.076, 1.604], [2.655, 0.644, 8.976], [0.137, 2.629, 2.443], [6.136, 9.141, 10.42], [2.926, 4.441, 3.528], [0.737, 10.399, 6.487], [7.161, 5.653, 5.363], [9.492, 6.416, 8.515], [5.246, 3.4, 7.666], [7.38, 6.895, 9.8], [4.13, 9.476, 9.084], [7.114, 1.699, 7.224], [3.481, 5.635, 10.705], [1.236, 3.847, 6.604], [5.15, 8.871, 2.217], [5.53, 5.684, 7.034], [7.449, 8.238, 1.461], [10.147, 8.297, 6.892], [1.756, 8.458, 5.648], [3.024, 2.444, 7.507], [6.961, 1.849, 3.292], [8.628, 3.542, 1.89], [2.688, 7.222, 9.189], [2.117, 9.475, 10.375], [2.578, 2.225, 4.962], [2.368, 6.324, 4.835], [0.092, 6.948, 4.836], [1.116, 6.048, 2.915], [6.531, 0.013, 1.677], [8.023, 9.398, 6.24], [8.529, 7.574, 4.923], [6.531, 4.003, 0.671], [9.517, 7.304, 0.157], [4.79, 3.036, 3.859]], "W": [[3.939, 8.598, 4.407], [8.761, 8.866, 9.005], [0.069, 9.534, 1.031], [1.875, 4.196, 1.213], [0.578, 4.14, 4.352], [9.495, 5.382, 6.158], [6.923, 3.266, 5.413], [1.45, 7.242, 0.782], [5.08, 0.89, 8.313], [4.326, 0.159, 0.397], [1.1, 6.39, 7.296], [5.169, 7.322, 8.795], [7.804, 1.773, 0.564], [4.722, 0.44, 3.595], [6.539, 4.516, 3.054], [3.563, 6.686, 2.52], [5.67, 6.486, 0.871], [9.104, 0.647, 2.662], [9.669, 7.653, 2.596], [7.586, 4.403, 7.817], [3.177, 0.139, 6.444], [6.595, 7.099, 3.413], [8.618, 4.784, 10.2], [10.429, 3.039, 10.695], [2.848, 2.046, 2.428], [7.196, 9.684, 3.838], [10.145, 9.599, 4.486], [0.552, 1.801, 8.003], [4.078, 2.779, 10.2], [0.145, 1.528, 4.932], [3.651, 4.279, 5.889], [1.545, 1.206, 0.34], [3.281, 4.943, 8.378], [9.222, 0.31, 7.425]]}}, "structure_relaxed_by_dft": {"cubic_cell_side_angstrom": 10.728, "positions_angstrom": {"Ni": [[9.048, 5.449, 3.709], [8.991, 2.961, 4.058], [2.102, 8.953, 7.88], [1.422, 8.421, 3.235], [0.455, 10.207, 8.862], [7.434, 0.359, 9.301], [0.768, 5.543, 9.892], [5.903, 10.472, 5.801], [4.744, 6.099, 4.733], [9.81, 0.714, 10.187], [4.37, 4.235, 1.692], [8.005, 5.926, 1.567], [4.388, 8.987, 6.82], [6.454, 9.329, 7.99], [2.85, 9.861, 2.022], [3.505, 6.924, 6.778], [8.261, 0.906, 5.183], [6.542, 2.651, 9.458], [6.137, 7.939, 5.728], [8.812, 2.415, 8.83], [2.221, 10.537, 4.37], [0.426, 7.948, 9.331], [5.681, 5.013, 9.425], [7.647, 7.167, 7.346], [10.349, 4.179, 8.263], [4.845, 1.851, 5.918], [0.869, 0.352, 2.67], [10.332, 5.218, 1.418], [1.807, 3.376, 9.405], [8.421, 9.983, 0.538], [9.422, 2.89, 6.427], [3.876, 8.13, 0.346], [5.367, 2.082, 1.582], [2.66, 0.734, 9.034], [0.091, 2.572, 2.405], [6.104, 9.178, 10.419], [2.892, 4.405, 3.516], [0.702, 10.355, 6.467], [7.166, 5.652, 5.356], [9.509, 6.441, 8.541], [5.276, 3.395, 7.654], [7.387, 6.951, 9.788], [4.099, 9.518, 9.071], [7.125, 1.7, 7.244], [3.465, 5.609, 10.724], [1.279, 3.889, 6.559], [5.158, 8.876, 2.168], [5.566, 5.692, 7.047], [7.467, 8.212, 1.405], [10.153, 8.303, 6.925], [1.833, 8.43, 5.642], [3.047, 2.481, 7.52], [6.941, 1.793, 3.315], [8.6, 3.572, 1.882], [2.683, 7.196, 9.222], [2.121, 9.494, 10.381], [2.588, 2.219, 4.945], [2.279, 6.118, 4.991], [0.095, 6.977, 4.853], [1.143, 6.061, 2.945], [6.521, 0.005, 1.665], [8.043, 9.437, 6.215], [8.531, 7.581, 4.928], [6.506, 4.02, 0.65], [9.545, 7.231, 0.169], [4.796, 3.033, 3.864]], "W": [[4.004, 8.642, 4.355], [8.806, 8.908, 9.044], [0.047, 9.492, 1.066], [1.845, 4.13, 1.192], [0.504, 4.101, 4.303], [9.484, 5.5, 6.233], [6.953, 3.24, 5.392], [1.462, 7.255, 0.818], [5.1, 0.902, 8.354], [4.297, 0.171, 0.403], [1.11, 6.435, 7.347], [5.151, 7.347, 8.822], [7.808, 1.796, 0.568], [4.685, 0.435, 3.614], [6.512, 4.556, 3.05], [3.611, 6.666, 2.557], [5.654, 6.512, 0.869], [9.11, 0.602, 2.676], [9.645, 7.658, 2.619], [7.61, 4.381, 7.79], [3.095, 0.174, 6.542], [6.564, 7.128, 3.408], [8.618, 4.802, 10.196], [10.415, 3.042, 10.65], [2.897, 2.037, 2.391], [7.248, 9.709, 3.809], [10.144, 9.59, 4.422], [0.574, 1.823, 7.971], [4.081, 2.812, 10.214], [0.181, 1.528, 4.909], [3.73, 4.243, 5.878], [1.476, 1.178, 0.366], [3.327, 4.956, 8.346], [9.246, 0.314, 7.445]]}}, "run_times": ["tight r²SCAN relaxation in our DFT code, 6 runs (100 atoms): 26 to 65 s each on 16 vCPUs (AMD EPYC).", "r²SCAN relaxations in our DFT code at a strain of each sign, 31 runs (100 atoms): 51 to 202 s each on 16 vCPUs (AMD EPYC, Intel Xeon)."]}